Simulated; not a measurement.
{"series": "Cu in place of B at the dislocations of BP", "what_changes": "the dislocation", "about": "These values are gathered from the members' own records, and the series may have further members that aren't given here. A pair of members is compared in the methods that have both. The methods disagree on it if two put it in opposite orders, each by more than any stated margin, and it's otherwise too close to tell if one is within that margin. Signs are counted likewise. A percentage is null where the mean size is within the margin. Agreement between methods doesn't show that they're right.", "quantities": [{"quantity": "the binding energy at the best place found, with the Fermi level at mid-gap unless a note says otherwise, in eV (positive for attraction)", "methods_and_checks": ["Plane-wave PAW DFT, on periodic arrays of dislocations 1 to 4 nm apart. r²SCAN relaxed the structures, and the other methods are single points. This kind of calculation missed its small check against measurements. In Si, r²SCAN binds neutral O 44% and neutral B 90% more strongly than measured, and neutral Au 53% more weakly, though measurements average over sites. A weaker check of sites, mostly against images of nitride alloys, passed with 9 of 10: in eight cases in GaN, AlN and diamond (four from one experiment) r²SCAN puts the solute on the observed side of the core, as its size alone would, and in GaN it picks the dislocation that gathers more Al, but not the one that gathers more Mg. Binding energies in other hosts, and the charge levels, are unchecked."], "members": [{"member": "30° Shockley partial (B core)", "note": "Its charge is 0 at the core and −1 in the perfect crystal.", "r²SCAN": 1.39, "HSE06": 1.43, "dielectric-dependent r²SCAN hybrid": 1.39}, {"member": "30° Shockley partial (P core)", "note": "Its charge is −1 at the core and −1 in the perfect crystal. Its record lists doubts.", "r²SCAN": 1.84, "HSE06": 1.93, "dielectric-dependent r²SCAN hybrid": 1.91}], "agreement": {"margin": 0.03, "all methods": {"on_each_member's_sign": {"agree": 2, "disagree": 0}, "on_each_pair's_order": {"agree": 1, "disagree": 0}}, "HSE06 against r²SCAN": {"on_each_member's_sign": {"agree": 2, "disagree": 0}, "on_each_pair's_order": {"agree": 1, "disagree": 0}, "mean_difference": 0.065, "mean_absolute_difference_as_percent_of_the_mean_size": 4.0, "mean_absolute_difference_in_changes_between_members_as_percent_of_their_mean_size": 11.1}, "dielectric-dependent r²SCAN hybrid against r²SCAN": {"on_each_member's_sign": {"agree": 2, "disagree": 0}, "on_each_pair's_order": {"agree": 1, "disagree": 0}, "mean_difference": 0.035, "mean_absolute_difference_as_percent_of_the_mean_size": 2.2, "mean_absolute_difference_in_changes_between_members_as_percent_of_their_mean_size": 15.6}}}]}